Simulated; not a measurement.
{"film": "amorphous HfAl₂O₅", "guest": "Rh", "charge": "0", "method": "Plane-wave PAW DFT in our DFT code, at Γ, in fixed periodic cells with one added atom of the guest. Many starts were proposed by a learned potential, and r²SCAN found every structure here, with a cutoff of 330 eV, coarse grids and a held total spin. Energies are single points at those structures, with a free spin and the program's search for lower electronic states, in r²SCAN, r²SCAN+rVV10 and PBEsol at 570 eV, and in HSE06 and DD-PBE0 at 510 eV. (The cutoffs are smooth, and the program's warnings quote their upper ends, 10% higher.) Another method may prefer another site, spin or path than r²SCAN's. DD-PBE0 is PBE0 with 1/ε∞ of exact exchange, here 0.3. A full shell with a wide gap was tested for a magnetic state only in r²SCAN. There is no spin–orbit coupling, and no thermal or zero-point term. A cell's highest filled and lowest empty Kohn–Sham levels are given where they lie at the guest, shifted for its images, which can put them outside the gap.", "cells": "The film is modelled by 6 periodic cells, with no surface, which were chosen from 8 for a low energy and a wide gap. First the learned potential PET-MAD-S 1.6 quenched them from the melt at a median rate of about 70 K/ps, with springs to keep hot anions from pairing. r²SCAN, in an earlier build of our DFT code, then aged each by keeping whichever of over 100 local disturbances lowered it, and r²SCAN+rVV10 relaxed it to zero stress. This record uses 2 of them.", "check_against_measurements": "This film and charge haven't been checked. In the method's main check, which it missed, singly charged ions' barriers in SiO₂ and As₂Se₃ were about a quarter too low. Six looser comparisons were from 56% too low to 31% too high, and four disputed or doubtful measurements were missed by factors of 2 to 9.", "known_errors": "Cells' barriers scatter by a median 21% of their mean. A missed chain leaves a barrier too high, and a missed site too low. Searched twice as hard from another seed, 11 barriers under 2.8 eV moved by a mean of 7% (37% at worst). Higher ones are usually too high: 11 moved by a mean of 12% (39% at worst), mostly downwards. The RPA, at r²SCAN's structures, differed from 113 full shells' barriers by a mean of 4%, and VASP's r²SCAN from 14 barriers by 1%. In cells four times as large, 9 barriers at charge +1 moved by a mean of 1.4%, and 3 other saddles weren't found again. Real films have rarer and deeper traps, and other defects, than a few small cells do.", "film_alone": {"atoms_in_a_cell": {"Al": 28, "Hf": 14, "O": 70}, "density_g_per_cm3": 5.83, "r²SCAN_permittivity_at_Γ_as_a_median_of_three_cells": {"static": 13.56, "optical": 3.38}, "gap_at_Γ_eV": {"r²SCAN": 4.77, "r²SCAN+rVV10": 4.72, "PBEsol": 4.12, "HSE06": 5.89, "DD-PBE0": 7.15}}, "definitions": "A cell's barrier is the highest top on the lowest chain of hops found that takes the guest from its lowest site to a site at least 10 Å away, and counts from the lowest site. The search, in r²SCAN, pulled the guest from the low sites in many directions, ran elastic bands between some of them, converged the saddles that mattered, and relaxed to both sides of each. The other methods were run only at the first site and r²SCAN's one or two highest tops, so they can miss their own highest. It's that atom's own barrier, with no field and no other defect. The charge is the whole cell's, and the barrier has no correction for its images. The film's strain energy is that of its atoms as they stand, with the guest taken away, over the untouched film. Its lasting change compares the last site with the first, each emptied and relaxed. Two of the film's atoms count as bonded up to 0.33 Å over their covalent radii's sum, unless both are Si, Ge, B or P and they share two or more N, O or C neighbours. A bond is listed as broken or made only if their distance also changes by over 0.5 Å, and a metal's contacts with metals, Si or Ge aren't listed.", "this_charge's_mean_energy_over_the_stablest_at_mid-gap_eV": {"r²SCAN": 0.47, "HSE06": 0.78}, "mean_barrier_eV": {"r²SCAN": 2.93, "r²SCAN+rVV10": 2.98, "PBEsol": 2.79, "HSE06": 2.77, "DD-PBE0": 2.72}, "methods_spread_percent_of_r²SCAN's": 9, "methods_agree_on_the_cells'_order": true, "rates": {"about": "log₁₀ of the rate a second of such a move, from each method's mean barrier, with an assumed prefactor of 10¹³ a second, no field, and the film and the charge unchanged. An error of 0.2 eV is 1.5 powers of ten at 400 °C.", "100 °C": {"r²SCAN": -26.6, "r²SCAN+rVV10": -27.2, "PBEsol": -24.7, "HSE06": -24.4, "DD-PBE0": -23.7, "r²SCAN's_slowest_and_fastest_cells": [-36.5, -16.6]}, "400 °C": {"r²SCAN": -8.9, "r²SCAN+rVV10": -9.3, "PBEsol": -7.9, "HSE06": -7.7, "DD-PBE0": -7.4, "r²SCAN's_slowest_and_fastest_cells": [-14.5, -3.4]}}, "by_cell": {"cell 1": {"search": "5 paths that a learned potential proposed, 342 pulls and 19 bands met 90 sites and 30 converged saddles, in 8,844 force calls, of which the last 3,983 gained little or nothing.", "barrier_eV": {"r²SCAN": 2.19, "r²SCAN+rVV10": 2.21, "PBEsol": 1.93, "HSE06": 2.19, "DD-PBE0": 2.19}, "r²SCAN": {"lowest_site": {"film's_bonds_changed": {"broken": {"Al–O": 6, "Hf–O": 3}, "made": {"Al–O": 3, "Hf–O": 2}}, "neighbours_Å": "O 1.98, O 2.11, Al 2.63", "guest's_Bader_charge_e": -0.08, "cell's_moment_μB": 1.0, "guest's_Hirshfeld_moment_μB": 0.89, "highest_filled_level": {"over_the_film's_valence_edge_eV": 1.66, "share_on_the_guest": 0.74}, "lowest_empty_level": {"over_the_film's_valence_edge_eV": 3.06, "share_on_the_guest": 0.78}, "film's_strain_energy_eV": 1.67, "atoms_within_3.6_Å_of_the_guest_xyz": "O 1.80 -0.48 -0.67; O -1.95 0.61 0.52; Al -0.55 -2.55 0.30; Al -1.90 -0.83 1.63; Hf 2.35 -1.27 1.04; O 0.03 2.85 0.79; O -0.79 -0.16 2.95; Al -1.70 2.52 0.55; O -0.40 -2.62 -1.60; Al 2.36 0.67 -1.94; O -2.38 -2.10 -0.01; O 1.90 2.27 -1.16; O 1.27 -2.97 0.55; O -1.01 -2.39 2.03; O 0.92 1.07 -3.01; O -2.14 2.32 -1.18; Al 1.74 2.91 0.46; Al -3.22 0.84 -0.82; O -2.69 -0.28 -2.12; Al -2.16 -1.94 -1.89"}, "highest_top": {"distance_from_the_lowest_site_Å": 9.8, "film's_bonds_changed_since_then": {"broken": {"Al–O": 6, "Hf–O": 5}, "made": {"Al–O": 8, "Hf–O": 5}}, "neighbours_Å": "O 2.02, O 2.03, Hf 2.34, O 2.50", "guest's_Bader_charge_e": 0.2, "cell's_moment_μB": 1.0, "guest's_Hirshfeld_moment_μB": 0.86, "highest_filled_level": {"over_the_film's_valence_edge_eV": 2.02, "share_on_the_guest": 0.7}, "lowest_empty_level": {"over_the_film's_valence_edge_eV": 3.6, "share_on_the_guest": 0.76}, "film's_strain_energy_eV": 3.61, "atoms_within_3.6_Å_of_the_guest_xyz": "O -1.59 0.23 1.23; O 0.90 0.01 -1.82; Hf -0.08 2.28 -0.55; O 2.09 -1.36 0.16; Al -1.51 -1.39 1.94; O 0.20 -2.00 2.01; Al 2.27 -0.97 -1.54; O -2.25 1.96 -0.88; Al 1.04 -2.87 0.64; Al -3.00 0.96 0.48; O 0.45 -2.99 -1.07; O 2.61 1.25 1.55; O -2.10 -2.46 0.69; Al 3.06 -0.44 1.32; Hf -0.37 0.54 -3.33; O -0.88 3.17 1.09; O -1.48 -1.10 -2.94; O 1.80 3.01 -0.67; O 0.08 2.51 -2.57"}, "hops": [{"top_eV": 0.98, "neighbours_at_the_top_Å": "O 2.20, O 2.30, O 2.31, O 2.47, Hf 2.56, Hf 3.11", "next_site_eV": 0.21, "neighbours_there_Å": "O 2.21, O 2.24, O 2.29, O 2.40, Hf 2.55", "guest_moves_Å": 2.4, "film's_largest_move_Å": 1.3, "lesser_sites_passed": 3}, {"top_eV": 1.78, "neighbours_at_the_top_Å": "O 2.14, O 2.19, O 2.39, Hf 2.50, O 2.50, Hf 2.55", "next_site_eV": 1.36, "neighbours_there_Å": "O 2.07, O 2.14, O 2.40, Hf 2.51, Hf 2.56, O 2.68", "guest_moves_Å": 2.0, "film's_largest_move_Å": 0.4}, {"top_eV": 1.93, "neighbours_at_the_top_Å": "O 2.07, O 2.09, O 2.46, Hf 2.50", "next_site_eV": 1.27, "neighbours_there_Å": "O 2.05, O 2.10, O 2.37, Hf 2.55", "guest_moves_Å": 1.9, "film's_largest_move_Å": 1.7, "lesser_sites_passed": 2}, {"top_eV": 1.63, "neighbours_at_the_top_Å": "O 2.12, O 2.40, O 2.44, O 2.55, Hf 2.57, O 2.61, Al 2.63", "next_site_eV": 0.53, "neighbours_there_Å": "O 2.03, O 2.04, O 2.53", "guest_moves_Å": 1.9, "film's_largest_move_Å": 0.7, "lesser_sites_passed": 3}, {"top_eV": 1.36, "neighbours_at_the_top_Å": "O 2.19, O 2.31, O 2.35, O 2.40, O 2.42, Hf 2.53, Hf 2.62", "next_site_eV": 0.1, "neighbours_there_Å": "O 2.04, O 2.23, O 2.32, Hf 2.64", "guest_moves_Å": 2.3, "film's_largest_move_Å": 0.9}, {"top_eV": 2.19, "neighbours_at_the_top_Å": "O 2.02, O 2.03, Hf 2.34, O 2.50", "next_site_eV": 1.97, "neighbours_there_Å": "O 2.06, O 2.22, O 2.24, O 2.41, Hf 2.41", "guest_moves_Å": 3.0, "film's_largest_move_Å": 0.7, "lesser_sites_passed": 1}], "film's_bonds_changed_at_the_end": {"broken": {"Al–O": 6, "Hf–O": 4}, "made": {"Al–O": 8, "Hf–O": 4}}, "lasting_change_in_the_film_eV": 0.03}}, "cell 2": {"search": "9 paths that a learned potential proposed, 812 pulls and 20 bands met 321 sites and 70 converged saddles, in 28,500 force calls, of which the last 9,902 gained little or nothing. It had gone on from a lower site that was found after it first ended.", "barrier_eV": {"r²SCAN": 3.67, "r²SCAN+rVV10": 3.76, "PBEsol": 3.66, "HSE06": 3.35, "DD-PBE0": 3.26}, "r²SCAN": {"lowest_site": {"film's_bonds_changed": {"broken": {"Al–O": 9, "Hf–O": 8}, "made": {"Al–O": 13, "Hf–O": 5}}, "neighbours_Å": "O 2.03, O 2.13, O 2.34, O 2.53, Hf 2.54", "guest's_Bader_charge_e": 0.16, "cell's_moment_μB": 1.0, "guest's_Hirshfeld_moment_μB": 0.79, "highest_filled_level": {"over_the_film's_valence_edge_eV": 2.32, "share_on_the_guest": 0.58}, "lowest_empty_level": {"over_the_film's_valence_edge_eV": 3.95, "share_on_the_guest": 0.52}, "film's_strain_energy_eV": 1.42, "atoms_within_3.6_Å_of_the_guest_xyz": "O 0.01 -1.86 0.82; O -0.46 2.05 -0.39; O -1.26 0.90 1.75; O 0.22 -1.57 -1.97; Hf 2.24 0.27 1.17; O 1.02 -0.29 2.72; Hf 1.45 -2.51 -0.48; Al 1.10 2.85 -0.25; Hf -2.43 1.92 0.47; O 1.69 2.35 1.30; O -3.32 -0.08 0.28; Al -0.81 2.55 -2.09; O 2.82 -1.71 1.03; O 1.26 2.72 -1.95"}, "highest_top": {"distance_from_the_lowest_site_Å": 6.0, "film's_bonds_changed_since_then": {"broken": {"Al–O": 6, "Hf–O": 1}, "made": {"Al–O": 3, "Hf–O": 1}}, "neighbours_Å": "O 2.02, O 2.06, Al 2.22, O 2.44, O 2.48", "guest's_Bader_charge_e": -0.17, "cell's_moment_μB": 1.0, "guest's_Hirshfeld_moment_μB": 0.8, "highest_filled_level": {"over_the_film's_valence_edge_eV": 2.72, "share_on_the_guest": 0.74}, "lowest_empty_level": {"over_the_film's_valence_edge_eV": 4.53, "share_on_the_guest": 0.68}, "film's_strain_energy_eV": 2.65, "atoms_within_3.6_Å_of_the_guest_xyz": "O -1.24 -1.31 0.90; O 0.74 0.15 -1.91; Al 1.10 -1.70 -0.92; O -0.76 1.78 1.49; O 1.81 1.69 0.00; Al -1.79 0.17 1.80; Al 0.74 2.60 0.98; Al 1.85 1.46 -1.72; O 2.80 -1.34 -0.94; O -2.97 1.15 0.66; O 0.92 -3.13 0.12; Hf -0.59 -0.64 -3.19; O 2.07 -1.31 2.30; O -2.45 -0.04 -2.32; O -0.82 -0.17 3.32; O 0.48 -2.31 -2.50; Al -2.05 -2.79 0.54"}, "hops": [{"top_eV": 1.73, "neighbours_at_the_top_Å": "O 2.00, O 2.10, O 2.50, O 2.58", "next_site_eV": 1.18, "neighbours_there_Å": "O 2.03, O 2.19, O 2.25, Al 2.58", "guest_moves_Å": 1.5, "film's_largest_move_Å": 1.0, "lesser_sites_passed": 1}, {"top_eV": 1.61, "neighbours_at_the_top_Å": "O 2.04, O 2.41, O 2.42, Al 2.67", "next_site_eV": 0.84, "neighbours_there_Å": "O 2.12, O 2.32, O 2.54, Hf 2.70", "guest_moves_Å": 0.9, "film's_largest_move_Å": 1.4, "lesser_sites_passed": 1}, {"top_eV": 1.51, "neighbours_at_the_top_Å": "O 2.20, O 2.39, O 2.45, Al 2.73", "next_site_eV": 1.08, "neighbours_there_Å": "O 2.04, O 2.04, Al 2.46, Al 3.05", "guest_moves_Å": 3.1, "film's_largest_move_Å": 0.7, "lesser_sites_passed": 1}, {"top_eV": 3.67, "neighbours_at_the_top_Å": "O 2.02, O 2.06, Al 2.22, O 2.44, O 2.48", "next_site_eV": 2.36, "neighbours_there_Å": "O 2.03, O 2.14, O 2.29, O 2.44, Hf 2.53, O 2.67", "guest_moves_Å": 4.7, "film's_largest_move_Å": 0.6, "lesser_sites_passed": 1}, {"top_eV": 3.26, "top_is": "the highest point of a pull or a band, as no saddle converged", "neighbours_at_the_top_Å": "O 2.00, O 2.03, O 2.19, O 2.40, Hf 2.46", "next_site_eV": 1.26, "neighbours_there_Å": "O 2.05, O 2.15, O 2.41, O 2.47, O 2.52, Hf 2.59, Al 2.75, Hf 2.86", "guest_moves_Å": 2.6, "film's_largest_move_Å": 1.1, "lesser_sites_passed": 3}, {"top_eV": 1.72, "neighbours_at_the_top_Å": "O 2.05, O 2.21, O 2.38, O 2.44, O 2.45, Hf 2.60, Hf 2.74", "next_site_eV": 1.07, "neighbours_there_Å": "O 2.10, O 2.17, Al 2.31, O 2.46, O 2.48, O 2.58, Hf 2.60, Hf 2.75", "guest_moves_Å": 1.4, "film's_largest_move_Å": 1.2, "lesser_sites_passed": 2}], "film's_bonds_changed_at_the_end": {"broken": {"Al–O": 5, "Hf–O": 1}, "made": {"Al–O": 5, "Hf–O": 1}}, "lasting_change_in_the_film_eV": -0.88}}}, "run_times": ["further relaxations at one charge, in r²SCAN at the searches' cutoff, in our DFT code, 2 runs (113 atoms): 118 to 138 s each on one H100.", "a stretch of the search for hops, in r²SCAN at the searches' cutoff, in our DFT code, 7 runs (113 atoms): 801 to 2,848 s each on one H100.", "searches for saddles and their ends with a learned potential, and not DFT, 6 runs (113 atoms): 333 to 474 s each on one shared H100.", "saddles from proposed paths, in r²SCAN at the searches' cutoff, in our DFT code, 3 runs (113 atoms): 137 to 203 s each on one H100.", "bands that could complete a lower chain, in r²SCAN at the searches' cutoff, in our DFT code, 3 runs (113 atoms): 62 to 127 s each on one H100.", "relaxations of the film with the guest taken out, in r²SCAN at the searches' cutoff, in our DFT code, 4 runs (112 atoms): 109 to 357 s each on 4 vCPUs (AMD EPYC, AMD EPYC 9755).", "single points in r²SCAN, with the search for lower states, in our DFT code, 10 runs (112 to 113 atoms): 99 to 867 s each on 8 vCPUs (AMD EPYC, AMD EPYC 9755).", "single points in r²SCAN, then r²SCAN+rVV10, then PBEsol, with the search for lower states, in our DFT code, 4 runs (113 atoms): 269 to 318 s each on 8 vCPUs (AMD EPYC 9755).", "single points in HSE06, then DD-PBE0, with the search for lower states, in our DFT code, 4 runs (113 atoms): 28 to 35 s each on one H100."]}